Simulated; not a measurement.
{"material": "KTa₀.₅Nb₀.₅O₃/Y₀.₅Bi₀.₅ScO₃ on KTa₀.₅Nb₀.₅O₃(001)", "family": "junctions of perovskite oxides", "design": {"substrate": "KTa0.5Nb0.5O3", "face": "001", "first": "KTa0.5Nb0.5O3", "second": "Y0.5Bi0.5ScO3"}, "junction": "KTa₀.₅Nb₀.₅O₃/Y₀.₅Bi₀.₅ScO₃ on KTa₀.₅Nb₀.₅O₃(001)", "structure": "perovskite", "substrate": "KTa₀.₅Nb₀.₅O₃", "face": "(001)", "method": {"program": "dft", "version": "0.2.0 for most permittivities and relaxations of superlattices", "settings": "PAW at 520 eV. Each layer is relaxed in r²SCAN as a strained bulk crystal. Its band edges are those of a dielectric-dependent hybrid, which is PBE0 with its share of exact exchange set once to the inverse of the layer's electronic permittivity in r²SCAN. r²SCAN adds the shifts from a finer k-mesh and from spin–orbit coupling. The potentials at the atoms of an r²SCAN superlattice line up the two layers, whose middles are held while the interfaces relax, and the barriers are the mean of its two interfaces'."}, "check_against_measurements": {"summary": "The barrier for holes was compared with five measured junctions (Schafranek et al., 2011; Treske et al., 2015; Baniecki et al., 2017; Kim et al., 2019; Hoffmann et al., 2026), which are too few for a verdict. Two of the five are photoemission values that their authors think 0.3 and 0.4 eV too small, and two more junctions were left out since laboratories disagree. Its mean error was 0.58 eV in a value, more than the measured values' mean size of 0.34 eV, and 0.43 eV in a change between two junctions, which beats predicting no change (0.73 eV) only through one of the five. Two barriers calculated as 1.1 eV were measured as 0.16 and 0.30 eV, and one calculated as −0.54 eV as 0.15 eV. HSE06, which hadn't been chosen beforehand, did better on the same five, with 0.37 eV in a value and 0.16 eV in a change. The barrier for electrons did worse than predicting no change, with a mean error of 1.2 eV on six junctions, whose values were derived from valence offsets and gaps, or from tunnelling fits that their authors call underestimates (Kim et al., 2017 and 2019; Cho et al., 2021). Alloys and the gaps are unchecked.", "properties": {"barrier for holes": {"bar": "missed, with too few cases, an error in a change of 0.43 eV, against a bar of 0.35 and 0.73 for predicting no change, and an error in a value of 0.58 eV, against a bar of 0.17", "least_change_taken_as_resolved": "0.75 eV"}}, "failed": {"barrier for electrons": "an error in a change of 0.83 eV, against a bar of 0.13 and 0.27 for predicting no change"}}, "warnings": "An alloy is one small ordered cell, the interfaces are undoped, and the atoms don't vibrate. Whether a layer could be grown, or would relax its strain, separate or take another structure, is untested. Each bulk layer keeps a centre of inversion, so a ferroelectric is calculated unpolarised. The superlattice's free planes can polarise. In five junctions with a titanate, barring their moves in the plane changed the r²SCAN line-up by up to 0.05 eV. Relaxed in the DFT code's r²SCAN, eleven alloys' lattice constants lay from 0.1% below to 0.8% above the interpolated ones, so an alloy's strains can be out by that much. Two B cations in equal amounts are in rock-salt order, whose gap may be far from a random alloy's. The layers share an AO plane at one interface and a BO₂ plane at the other, and the barriers are the mean of the two. Those planes leave no charge even where the cations' valences differ, so any electron gas is left out.", "definitions": "The barrier for electrons is the second layer's conduction edge less the first's, and that for holes is the first's valence edge less the second's. Of the four methods, the last is the result, and the only one that the check against measurements speaks of. The substrate only sets the lattice in the plane. Strain is positive under tension, against a lattice that in an alloy is interpolated linearly between calculated ones.", "barriers_from_the_first_layer_into_the_second_eV": {"r²SCAN": {"electrons": 2.186, "holes": -0.68}, "HSE06": {"electrons": 2.265, "holes": -0.906}, "dielectric-dependent hybrid": {"electrons": 2.249, "holes": -0.811}, "that hybrid with spin–orbit coupling": {"electrons": 1.717, "holes": -0.806}}, "calculated_alignment": "staggered (type II)", "layers": [{"material": "KTa₀.₅Nb₀.₅O₃", "is_an_ordered_model_of_an_alloy": true, "strains_along_the_cell_vectors_in_the_plane_percent": [0.0, 0.0], "principal_strains_in_the_plane_percent": [0.0, 0.0], "strain_along_the_growth_percent": 0.01, "mean_bonds_A": {"Ta–O": 1.995, "Nb–O": 1.998}, "mean_B_O_B_angles_degrees": {"in the plane": 180.0, "across the plane": 180.0}, "electronic_permittivity_r2scan": 5.31, "share_of_exact_exchange": 0.188, "orbitals_of_the_edges_r2scan": {"valence": {"O 2p": 1.0}, "conduction": {"Ta 5d": 0.425, "Nb 4d": 0.57}}, "gap_eV": {"r²SCAN": 2.243, "HSE06": 3.16, "dielectric-dependent hybrid": 3.372, "that hybrid with spin–orbit coupling": 3.288}, "structure_before_relaxing_A": {"symbols": ["O", "O", "O", "O", "O", "O", "O", "O", "O", "O", "O", "O", "Ta", "Nb", "Nb", "Ta", "K", "K", "K", "K"], "cell": [[5.647, 0.0, 0.0], [0.0, 5.647, 0.0], [0.0, 0.0, 7.986]], "positions": [[1.270575, 1.552925, -0.199652], [4.094075, 1.270575, 0.199652], [1.552925, 4.376425, -0.199652], [4.376425, 4.094075, 0.199652], [0.282348, 0.0, 1.9965], [2.541152, 2.8235, 1.9965], [1.270575, 1.552925, 4.192652], [4.094075, 1.270575, 3.793348], [1.552925, 4.376425, 4.192652], [4.376425, 4.094075, 3.793348], [-0.282348, 0.0, 5.9895], [3.105848, 2.8235, 5.9895], [0.0, 0.0, 0.0], [2.8235, 2.8235, 0.0], [0.0, 0.0, 3.993], [2.8235, 2.8235, 3.993], [2.8235, 0.0, 1.9965], [0.0, 2.8235, 1.9965], [2.8235, 0.0, 5.9895], [0.0, 2.8235, 5.9895]]}, "structure_after_relaxing_A": {"symbols": ["O", "O", "O", "O", "O", "O", "O", "O", "O", "O", "O", "O", "Ta", "Nb", "Nb", "Ta", "K", "K", "K", "K"], "cell": [[5.647, 0.0, 0.0], [0.0, 5.647, 0.0], [-1.2e-05, 0.0, 7.986688]], "positions": [[1.410686, 1.41068, 7.986682], [4.236313, 1.410696, -1e-06], [1.410675, 4.236304, 7.986689], [4.236302, 4.23632, 6e-06], [-4e-06, 1e-05, 1.995124], [2.823498, 2.82351, 1.99822], [1.412807, 1.412804, 3.993343], [4.234192, 1.41282, 3.993338], [1.412796, 4.23418, 3.99335], [4.234181, 4.234196, 3.993345], [5.646992, -1e-05, 5.991564], [2.823489, 2.82349, 5.988467], [-0.0, -0.0, -0.0], [2.8235, 2.8235, 0.0], [-6e-06, -0.0, 3.993344], [2.823494, 2.8235, 3.993344], [2.823507, 3e-06, 1.99668], [-1.3e-05, 2.823503, 1.996664], [2.823481, -3e-06, 5.990008], [1e-06, 2.823497, 5.990024]]}}, {"material": "Y₀.₅Bi₀.₅ScO₃", "is_an_ordered_model_of_an_alloy": true, "strains_along_the_cell_vectors_in_the_plane_percent": [0.2, 0.2], "principal_strains_in_the_plane_percent": [0.2, 0.2], "strain_along_the_growth_percent": -0.24, "mean_bonds_A": {"Sc–O": 2.111}, "mean_B_O_B_angles_degrees": {"in the plane": 142.5, "across the plane": 139.8}, "electronic_permittivity_r2scan": 5.16, "share_of_exact_exchange": 0.194, "orbitals_of_the_edges_r2scan": {"valence": {"O 2p": 0.823, "Bi 6s": 0.171}, "conduction": {"O 2s": 0.056, "O 2p": 0.095, "Sc 4s": 0.007, "Sc 3d": 0.356, "Y 4d": 0.123, "Bi 6p": 0.359}}, "gap_eV": {"r²SCAN": 3.749, "HSE06": 4.518, "dielectric-dependent hybrid": 4.811, "that hybrid with spin–orbit coupling": 4.199}, "structure_before_relaxing_A": {"symbols": ["O", "O", "O", "O", "O", "O", "O", "O", "O", "O", "O", "O", "Sc", "Sc", "Sc", "Sc", "Y", "Bi", "Y", "Bi"], "cell": [[5.647, 0.0, 0.0], [0.0, 5.647, 0.0], [0.0, 0.0, 7.960681]], "positions": [[1.270575, 1.552925, -0.19903], [4.094075, 1.270575, 0.19903], [1.552925, 4.376425, -0.19903], [4.376425, 4.094075, 0.19903], [0.282332, 0.0, 1.99017], [2.541168, 2.8235, 1.99017], [1.270575, 1.552925, 4.17937], [4.094075, 1.270575, 3.781311], [1.552925, 4.376425, 4.17937], [4.376425, 4.094075, 3.781311], [-0.282332, 0.0, 5.970511], [3.105832, 2.8235, 5.970511], [0.0, 0.0, 0.0], [2.8235, 2.8235, 0.0], [0.0, 0.0, 3.980341], [2.8235, 2.8235, 3.980341], [2.8235, 0.0, 1.99017], [0.0, 2.8235, 1.99017], [2.8235, 0.0, 5.970511], [0.0, 2.8235, 5.970511]]}, "structure_after_relaxing_A": {"symbols": ["O", "O", "O", "O", "O", "O", "O", "O", "O", "O", "O", "O", "Sc", "Sc", "Sc", "Sc", "Y", "Bi", "Y", "Bi"], "cell": [[5.647, 0.0, 0.0], [0.0, 5.647, 0.0], [0.0, 0.0, 7.950963]], "positions": [[1.125268, 1.698685, 7.425815], [3.867591, 1.06085, 0.469133], [1.779409, 4.58615, 7.48183], [4.521732, 3.948315, 0.525148], [0.711299, 0.172997, 1.987741], [2.166939, 3.130059, 1.987741], [1.125268, 1.698685, 4.500629], [3.867591, 1.06085, 3.506349], [1.779409, 4.58615, 4.444614], [4.521732, 3.948315, 3.450334], [4.935701, -0.172997, 5.963222], [3.480061, 2.516941, 5.963222], [0.0, 0.0, 0.0], [2.8235, 2.8235, 0.0], [0.0, 0.0, 3.975482], [2.8235, 2.8235, 3.975482], [2.882857, -0.291951, 1.987741], [-0.079849, 2.605986, 1.987741], [2.764143, 0.291951, 5.963222], [0.079849, 3.041014, 5.963222]]}}], "superlattice": {"thicknesses_A": {"KTa₀.₅Nb₀.₅O₃": 22.0, "Y₀.₅Bi₀.₅ScO₃": 25.8}, "atoms_held": [1, 3, 6, 8, 11, 14, 17, 20, 23, 26, 29, 31, 34, 36, 39, 42, 45, 48, 51, 53, 56, 59, 63, 66, 70, 73, 76, 79, 82, 85, 89, 92, 95, 98, 102, 105, 108, 111, 115, 118], "structure_before_relaxing_A": {"symbols": ["O", "O", "O", "O", "O", "O", "O", "O", "O", "O", "O", "O", "O", "O", "O", "O", "O", "O", "O", "O", "O", "O", "O", "O", "O", "O", "O", "O", "O", "O", "O", "O", "O", "Ta", "Ta", "Ta", "Nb", "Nb", "Nb", "Nb", "Nb", "Ta", "Ta", "Ta", "K", "K", "K", "K", "K", "K", "K", "K", "K", "K", "K", "O", "O", "O", "O", "O", "O", "O", "O", "O", "O", "O", "O", "O", "O", "O", "O", "O", "O", "O", "O", "O", "O", "O", "O", "O", "O", "O", "O", "O", "O", "O", "O", "O", "O", "O", "O", "O", "O", "O", "Sc", "Sc", "Sc", "Sc", "Sc", "Sc", "Sc", "Sc", "Sc", "Sc", "Sc", "Sc", "Sc", "Y", "Y", "Y", "Bi", "Bi", "Bi", "Y", "Y", "Y", "Y", "Bi", "Bi", "Bi"], "cell": [[5.647, 0.0, 0.0], [0.0, 5.647, 0.0], [-3.3e-05, 0.0, 47.804022]], "positions": [[1.410665, 1.41068, 47.804016], [1.410686, 1.41068, 7.986682], [1.410674, 1.41068, 15.97337], [4.236301, 1.410696, 7.986687], [4.236289, 1.410696, 15.973375], [1.410687, 4.236304, 1e-06], [1.410675, 4.236304, 7.986689], [1.410663, 4.236304, 15.973377], [4.23629, 4.23632, 7.986694], [4.236278, 4.23632, 15.973382], [5.646996, 1e-05, 1.995124], [5.646984, 1e-05, 9.981812], [5.646972, 1e-05, 17.9685], [2.823498, 2.82351, 1.99822], [2.823486, 2.82351, 9.984908], [2.823474, 2.82351, 17.971596], [1.412807, 1.412804, 3.993343], [1.412795, 1.412804, 11.980031], [1.412783, 1.412804, 19.966719], [4.234192, 1.41282, 3.993338], [4.23418, 1.41282, 11.980026], [4.234168, 1.41282, 19.966714], [1.412796, 4.23418, 3.99335], [1.412784, 4.23418, 11.980038], [1.412772, 4.23418, 19.966726], [4.234181, 4.234196, 3.993345], [4.234169, 4.234196, 11.980033], [4.234157, 4.234196, 19.966721], [5.646992, 5.64699, 5.991564], [5.64698, 5.64699, 13.978252], [2.823489, 2.82349, 5.988467], [2.823477, 2.82349, 13.975155], [2.823465, 2.82349, 21.961843], [0.0, -0.0, 0.0], [5.646988, -0.0, 7.986688], [5.646976, -0.0, 15.973376], [2.823488, 2.8235, 7.986688], [2.823476, 2.8235, 15.973376], [5.646994, -0.0, 3.993344], [5.646982, -0.0, 11.980032], [5.64697, -0.0, 19.96672], [2.823494, 2.8235, 3.993344], [2.823482, 2.8235, 11.980032], [2.82347, 2.8235, 19.96672], [2.823507, 3e-06, 1.99668], [2.823495, 3e-06, 9.983368], [2.823483, 3e-06, 17.970056], [5.646987, 2.823503, 1.996664], [5.646975, 2.823503, 9.983352], [5.646963, 2.823503, 17.97004], [2.823481, 5.646997, 5.990008], [2.823469, 5.646997, 13.976696], [1e-06, 2.823497, 5.990024], [5.646989, 2.823497, 13.976712], [5.646977, 2.823497, 21.9634], [1.125235, 1.698685, 23.425985], [1.125235, 1.698685, 31.376948], [1.125235, 1.698685, 39.327911], [3.867558, 1.06085, 24.420266], [3.867558, 1.06085, 32.371229], [3.867558, 1.06085, 40.322192], [3.867591, 1.06085, 0.469133], [1.779376, 4.58615, 23.482], [1.779376, 4.58615, 31.432963], [1.779376, 4.58615, 39.383926], [4.521699, 3.948315, 24.476281], [4.521699, 3.948315, 32.427244], [4.521699, 3.948315, 40.378207], [4.521732, 3.948315, 0.525148], [0.711266, 0.172997, 25.938874], [0.711266, 0.172997, 33.889837], [0.711266, 0.172997, 41.8408], [2.166906, 3.130059, 25.938874], [2.166906, 3.130059, 33.889837], [2.166906, 3.130059, 41.8408], [1.125235, 1.698685, 28.451762], [1.125235, 1.698685, 36.402725], [1.125235, 1.698685, 44.353688], [3.867558, 1.06085, 27.457482], [3.867558, 1.06085, 35.408445], [3.867558, 1.06085, 43.359408], [1.779376, 4.58615, 28.395747], [1.779376, 4.58615, 36.34671], [1.779376, 4.58615, 44.297673], [4.521699, 3.948315, 27.401467], [4.521699, 3.948315, 35.35243], [4.521699, 3.948315, 43.303393], [4.935668, 5.474003, 21.963392], [4.935668, 5.474003, 29.914355], [4.935668, 5.474003, 37.865318], [4.935668, 5.474003, 45.816281], [3.480028, 2.516941, 29.914355], [3.480028, 2.516941, 37.865318], [3.480028, 2.516941, 45.816281], [5.646967, 0.0, 23.951133], [5.646967, 0.0, 31.902096], [5.646967, 0.0, 39.853059], [2.823467, 2.8235, 23.951133], [2.823467, 2.8235, 31.902096], [2.823467, 2.8235, 39.853059], [2.8235, 2.8235, -0.0], [5.646967, 0.0, 27.926615], [5.646967, 0.0, 35.877578], [5.646967, 0.0, 43.828541], [2.823467, 2.8235, 27.926615], [2.823467, 2.8235, 35.877578], [2.823467, 2.8235, 43.828541], [2.882824, 5.355049, 25.938874], [2.882824, 5.355049, 33.889837], [2.882824, 5.355049, 41.8408], [5.567118, 2.605986, 25.938874], [5.567118, 2.605986, 33.889837], [5.567118, 2.605986, 41.8408], [2.76411, 0.291951, 21.963392], [2.76411, 0.291951, 29.914355], [2.76411, 0.291951, 37.865318], [2.76411, 0.291951, 45.816281], [0.079816, 3.041014, 29.914355], [0.079816, 3.041014, 37.865318], [0.079816, 3.041014, 45.816281]]}, "structure_after_relaxing_A": {"symbols": ["O", "O", "O", "O", "O", "O", "O", "O", "O", "O", "O", "O", "O", "O", "O", "O", "O", "O", "O", "O", "O", "O", "O", "O", "O", "O", "O", "O", "O", "O", "O", "O", "O", "Ta", "Ta", "Ta", "Nb", "Nb", "Nb", "Nb", "Nb", "Ta", "Ta", "Ta", "K", "K", "K", "K", "K", "K", "K", "K", "K", "K", "K", "O", "O", "O", "O", "O", "O", "O", "O", "O", "O", "O", "O", "O", "O", "O", "O", "O", "O", "O", "O", "O", "O", "O", "O", "O", "O", "O", "O", "O", "O", "O", "O", "O", "O", "O", "O", "O", "O", "O", "Sc", "Sc", "Sc", "Sc", "Sc", "Sc", "Sc", "Sc", "Sc", "Sc", "Sc", "Sc", "Sc", "Y", "Y", "Y", "Bi", "Bi", "Bi", "Y", "Y", "Y", "Y", "Bi", "Bi", "Bi"], "cell": [[5.647, 0.0, 0.0], [0.0, 5.647, 0.0], [-3.3e-05, 0.0, 47.804022]], "positions": [[1.165602, 1.536084, 47.341691], [1.410686, 1.41068, 7.986682], [1.409412, 1.383839, 15.941997], [4.236301, 1.410696, 7.986687], [4.234061, 1.384338, 15.998668], [1.616993, 4.529977, -0.493394], [1.410675, 4.236304, 7.986689], [1.405388, 4.207489, 15.94657], [4.23629, 4.23632, 7.986694], [4.229604, 4.207176, 16.005534], [5.771681, 0.011606, 1.939699], [5.646984, 1e-05, 9.981812], [5.734825, -0.015808, 17.969159], [2.728566, 2.851205, 2.058376], [2.823486, 2.82351, 9.984908], [2.70938, 2.783398, 17.971225], [1.41198, 1.411757, 4.040203], [1.412795, 1.412804, 11.980031], [1.486935, 1.304013, 20.216181], [4.243679, 1.419954, 3.971803], [4.23418, 1.41282, 11.980026], [4.2544, 1.399391, 19.798027], [1.402351, 4.251899, 4.041634], [1.412784, 4.23418, 11.980038], [1.465853, 4.252432, 20.146749], [4.245929, 4.257813, 3.971861], [4.234169, 4.234196, 11.980033], [4.249984, 4.209036, 19.815245], [5.631043, 5.648405, 5.990409], [5.64698, 5.64699, 13.978252], [2.837317, 2.835976, 6.007855], [2.823477, 2.82349, 13.975155], [3.132131, 2.655804, 21.851053], [-0.085352, 0.015128, 0.011084], [5.646988, 0.0, 7.986688], [5.646846, 0.08198, 15.979632], [2.823488, 2.8235, 7.986688], [2.808228, 2.905394, 15.967426], [5.661931, -0.091532, 4.032574], [5.646982, 0.0, 11.980032], [5.60953, 0.103434, 19.991723], [2.824915, 2.729049, 3.96707], [2.823482, 2.8235, 11.980032], [2.850829, 2.945199, 19.961077], [2.808538, -0.053529, 2.049456], [2.823495, 3e-06, 9.983368], [2.812414, 0.043475, 17.947802], [5.653381, 2.759142, 2.066475], [5.646975, 2.823503, 9.983352], [5.646168, 2.867835, 17.94047], [2.828811, 5.626027, 6.005114], [2.823469, 5.646997, 13.976696], [-0.000688, 2.798359, 6.006317], [5.646989, 2.823497, 13.976712], [5.677018, 2.969427, 21.970525], [1.334142, 1.568552, 23.553331], [1.125235, 1.698685, 31.376948], [1.133449, 1.695696, 39.318503], [3.954357, 1.06934, 24.221111], [3.867558, 1.06085, 32.371229], [3.878731, 1.073113, 40.329156], [3.991586, 1.074414, 0.055852], [1.893996, 4.630503, 23.531905], [1.779376, 4.58615, 31.432963], [1.773282, 4.580149, 39.366446], [4.54156, 3.992705, 24.491465], [4.521699, 3.948315, 32.427244], [4.513275, 3.964182, 40.391481], [4.612863, 3.94566, 0.063268], [0.746047, 0.12778, 25.958907], [0.711266, 0.172997, 33.889837], [0.733812, 0.171336, 41.814621], [2.196741, 3.167284, 25.941663], [2.166906, 3.130059, 33.889837], [2.167112, 3.138598, 41.824641], [1.160954, 1.694567, 28.45367], [1.125235, 1.698685, 36.402725], [1.179879, 1.662173, 44.352045], [3.907204, 1.08883, 27.374471], [3.867558, 1.06085, 35.408445], [3.899829, 1.062253, 43.369207], [1.778249, 4.568326, 28.438241], [1.779376, 4.58615, 36.34671], [1.82248, 4.609752, 44.255734], [4.558063, 3.950111, 27.401656], [4.521699, 3.948315, 35.35243], [4.558112, 3.937439, 43.325422], [5.150052, 5.616284, 21.875253], [4.934585, 5.479384, 29.907424], [4.935668, 5.474003, 37.865318], [5.033098, 5.46219, 45.782682], [3.492495, 2.514037, 29.909864], [3.480028, 2.516941, 37.865318], [3.411038, 2.574111, 45.773674], [5.78267, 0.003227, 23.981483], [5.646967, 0.0, 31.902096], [5.653402, 0.004782, 39.841899], [2.806748, 2.862347, 23.961866], [2.823467, 2.8235, 31.902096], [2.820893, 2.828229, 39.846691], [2.854152, 2.876928, 0.000204], [5.672545, 0.014538, 27.920717], [5.646967, 0.0, 35.877578], [5.70684, 0.014669, 43.776876], [2.848378, 2.839568, 27.925684], [2.823467, 2.8235, 35.877578], [2.794714, 2.827008, 43.803063], [2.940725, 5.389863, 25.850951], [2.882824, 5.355049, 33.889837], [2.905348, 5.359485, 41.848976], [5.594537, 2.656919, 25.917689], [5.567118, 2.605986, 33.889837], [5.556959, 2.614337, 41.835148], [2.857237, 0.390045, 22.178991], [2.761711, 0.296034, 29.928193], [2.76411, 0.291951, 37.865318], [2.756409, 0.333303, 45.779131], [0.101831, 3.054526, 29.899016], [0.079816, 3.041014, 37.865318], [-0.022209, 3.085547, 45.83821]]}}, "run_times": ["r²SCAN relaxation of a strained layer in the DFT code, 4 runs (20 atoms): 31 to 54 s each on 16 vCPUs (AMD EPYC).", "r²SCAN bands and permittivity of a strained layer in the DFT code, 2 runs (20 atoms): 55 to 116 s each on 16 vCPUs (AMD EPYC, Intel Xeon).", "r²SCAN, HSE06, dielectric-dependent hybrid and spin–orbit levels of a strained layer in the DFT code, 2 runs (20 atoms): 58 to 194 s each on 16 vCPUs (AMD EPYC, Intel Xeon).", "r²SCAN relaxation of the superlattice (120 atoms): 264 s on 16 vCPUs (AMD EPYC)."]}